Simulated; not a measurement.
{"formula": "KH", "space_group": "Fm-3m", "property": "point defect", "of": {"defect": "Ba on K's site"}, "method": {"name": "HSE06 supercell at one k-point, with the atoms held where r²SCAN left them after a search in PBEsol, and corrected for its size", "program": "VASP 6.6.1, with our DFT code for the band gap and the permittivities, and pydefect 0.10.1 for the correction", "known_error": "Twenty donors' levels were 0.13 eV from measured ones on average, but the eight deeper than 0.1 eV were 0.3 off and the worst 1.2."}, "notes": ["Only the nearest neighbours are listed, so longer bonds may be left out.", "The remaining notes are on the crystal's structure and ground state.", "The gap in r²SCAN is typically 20 to 30% too narrow, by our tests."], "caution": "Some of these results are doubtful; see the notes after them.", "structure": {"cell": {"a": 5.658}, "sites": [["K", "4a", 0, 0, 0], ["H", "4b", 0.5, 0.5, 0.5]], "relaxed_in": "r²SCAN", "starting_structure": "a measured one from the Crystallography Open Database"}, "values": {"host_band_gap_eV": 4.5, "stable_charges": [1, 0], "further_charges_may_be_stable": true, "transition_levels": [{"charges": "+1/0", "above_valence_band_eV": 3.82, "below_conduction_band_eV": 0.68}]}, "ground_state": {"method": "r²SCAN", "program": "our DFT code", "energy_above_hull_meV_per_atom": 0, "magnetic_order": "none"}, "repeats": [{"of": "the study of a defect in HSE06", "report": ["Our DFT code repeated one HSE06 run for each charge that counts, on the structure that was picked from VASP's runs, with its own PAW files. Counting from the valence-band top, it has (+1/0) at 3.85 eV (3.82 eV). VASP's values are in brackets. The gap, the step from the supercell's k-point to the true valence-band top and the permittivity weren't repeated. Our DFT code's orbitals weren't examined, so VASP's runs decide which states count.", "VASP finds no acceptor level, and the states that our DFT code repeated give none."], "run_times": {"this_calculation": ["Our DFT code, HSE06 single point, 3 runs (54 atoms, 1 k-point): from 29 s (charged cell) to 74 s (spin-polarised) on 16 vCPUs (AMD EPYC), summing to 2.2 min.", "pydefect, finite-size charge corrections: 2 s on 4 vCPUs (Intel Xeon).", "Our DFT code, r²SCAN single point with band energies (2 atoms, 7×7×7 k-mesh, bands at 26 k-points): 3 s on 4 vCPUs (Intel Xeon).", "Together these used 36 vCPU-minutes."]}}], "notes_on_the_results": {"notes": ["Charges from +1 to −3 were calculated, in a supercell of 54 atoms whose images lie 12.0 Å apart. There, at one mean-value k-point, away from Γ, VASP relaxed 18 defect structures with PBEsol, and then, with r²SCAN, the best at each charge that the defect held. A relaxation stops, often at its first step in the second functional, once it is predicted to gain under 4 meV more in the first or 8 meV in the second, and that gain is counted. One that runs out of steps may have up to 50 meV left. The size correction (after Kumagai and Oba) uses a static permittivity of 7.1.", "VASP then ran HSE06 on two of the defect's structures and on the perfect cell, with the atoms held. Those are the states that were stable in r²SCAN or might become so, and the hybrid hasn't tested any other charge. The valence-band top is the perfect cell's highest level, moved by r²SCAN's step from its k-point to the true top, and the gap of 4.5 eV is HSE06's by our DFT code.", "As the Fermi level rises through the gap, the defect's charge goes from +1 to 0. (+1/0) lies 3.82 eV above the valence-band top and 0.68 eV below the conduction-band bottom. No negative state was found to be stable in the gap (but no starting structure put a second electron into the first one's distortion).", "Counting from the valence-band top, the study from r²SCAN's energies, in the same gap, has (+1/0) at 3.21 eV. That study's energy at a charge of 0 isn't plain r²SCAN's, whose self-interaction tends to spread a carrier. The trapped electron's energy is taken from its orbital, as calculated in the same structure without that carrier. Not all of that study's levels are settled.", "At a charge of +1, it has 6 H at 2.68 Å, where K had 6 H at 2.83 Å. At a charge of 0, with one unpaired electron and 39% of the atoms' spin on one Ba, it has 6 H at 2.76 Å, where K had 6 H at 2.83 Å.", "With self-interaction taken out, the study in r²SCAN traps an electron 1.29 eV from the conduction-band bottom, at a charge of 0. Methods can differ by half an eV or more on such a carrier, even on one structure.", "HSE06 often makes so wide a gap too narrow, by a few tenths of an eV or, in the widest, by over 2 eV, so levels may lie further from one edge or both than is given, and one just inside the true gap may be missed.", "The remaining notes are on the crystal's structure and ground state.", "Learned potentials relaxed some other structures of this formula and put them higher, and DFT didn't calculate them, so one may still be lower."]}, "run_times": {"this_property": ["Our DFT code, r²SCAN single point, 2 runs (2 atoms): 2 s (9×9×9 k-mesh) and 4 s (6×6×6 k-mesh) on 4 vCPUs.", "Our DFT code, HSE06 single point with band energies (2 atoms, 5×5×5 k-mesh, bands at 1 k-point): 2 s on 16 vCPUs (Intel Xeon).", "Our DFT code, r²SCAN single point with band energies (2 atoms, 7×7×7 k-mesh, bands at 4 k-points): 6 s on 4 vCPUs (Intel Xeon).", "Our DFT code, r²SCAN DFPT Γ-point phonons, permittivity and Born charges with their ground state (2 atoms, 6×6×6 k-mesh, further k-points of its own for the field's response): 10 s on 4 vCPUs (Intel Xeon).", "pydefect, finite-size charge corrections, 26 runs: 2 to 3 s each on 4 vCPUs, summing to 62 s.", "Its runs, timed or not, include those on the perfect crystal, and the semilocal search for the defect's structures."]}}